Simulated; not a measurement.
{"formula": "Ba5Nb2O10", "space_group": "Cmc2_1", "property": "Raman spectrum", "method": {"name": "harmonic modes at Γ, from force constants, Born charges and Raman tensors by perturbation theory in r²SCAN, with Placzek's formula for a powder's areas at 532 nm and 300 K, off resonance", "program": "The DFT code, with our own scripts for the modes, their symmetries and their areas", "known_error": "In our tests on 40 insulators, half of 110 measured Raman lines were met within 1.4%, and nine in ten within 7%; none of those crystals had an imaginary mode at Γ."}, "notes": ["Strongest means of largest area. Widths aren't calculated, and a narrow line may stand taller.", "A mode whose frequency is imaginary or zero has no Raman strength.", "Only a few kinds of bond are examined in naming a mode's motion, so it may also stretch others.", "Polar modes are given at their transverse frequencies, with only the Raman area that is scattered within about 15 cm⁻¹ of those. Their longitudinal and oblique waves scatter at other frequencies, and are left out of the lines, the total and the shares.", "A negative frequency is an imaginary one.", "Stability away from Γ wasn't calculated.", "The remaining notes are on the crystal's structure and ground state.", "In a wide-gap oxide of Ti, V, Nb, Ta, Mo or W, the gap in r²SCAN is typically 0 to 15% below the measured edge of absorption, by our tests."], "caution": "Some of these results are doubtful; see the notes after them.", "structure": {"cell": {"a": 6.045, "b": 10.603, "c": 18.197}, "sites": [["Ba", "4a", 0, 0.0038, 0], ["Ba", "4a", 0, 0.0047, 0.2302], ["Ba", "4a", 0, 0.3111, 0.3874], ["Ba", "4a", 0, 0.3245, 0.6139], ["Ba", "4a", 0, 0.3477, 0.8425], ["Nb", "4a", 0, 0.3356, 0.0355], ["Nb", "4a", 0, 0.3407, 0.1967], ["O", "4a", 0, 0.071, 0.366], ["O", "4a", 0, 0.193, 0.1272], ["O", "4a", 0, 0.4769, 0.9734], ["O", "4a", 0, 0.4874, 0.7332], ["O", "8b", 0.2218, 0.407, 0.1109], ["O", "8b", 0.2289, 0.2373, 0.9904], ["O", "8b", 0.2398, 0.2847, 0.2549]], "relaxed_in": "r²SCAN", "starting_structure": "a calculated one from the Alexandria database"}, "values": {"lines_allowed_by_symmetry": 99, "strongest_line_cm-1": null, "strongest_line_percent_of_area": null, "strongest_line_efficiency_1e-9_per_cm_per_sr": null, "total_efficiency_1e-9_per_cm_per_sr": null, "lines": [{"frequency_cm-1": -77, "symmetry": "A2", "area_percent_of_strongest": null, "kinetic_energy_and_motion": "O 61%, Ba 37%"}, {"frequency_cm-1": -72, "symmetry": "B1", "area_percent_of_strongest": null, "kinetic_energy_and_motion": "O 59%, Ba 40%"}, {"frequency_cm-1": -16, "symmetry": "A2", "area_percent_of_strongest": null, "kinetic_energy_and_motion": "O 83%, Ba 15%"}, {"frequency_cm-1": -10, "symmetry": "B1", "area_percent_of_strongest": null, "kinetic_energy_and_motion": "O 92%"}, {"frequency_cm-1": 39, "symmetry": "A1", "area_percent_of_strongest": null, "kinetic_energy_and_motion": "Ba 69%, Nb 16%"}, {"frequency_cm-1": 39, "symmetry": "A2", "area_percent_of_strongest": null, "kinetic_energy_and_motion": "Ba 60%, O 24%, Nb 16%"}, {"frequency_cm-1": 45, "symmetry": "A1", "area_percent_of_strongest": null, "kinetic_energy_and_motion": "Ba 77%"}, {"frequency_cm-1": 52, "symmetry": "A2", "area_percent_of_strongest": null, "kinetic_energy_and_motion": "Ba 59%, O 24%, Nb 16%"}, {"frequency_cm-1": 53, "symmetry": "B2", "area_percent_of_strongest": null, "kinetic_energy_and_motion": "Ba 88%"}, {"frequency_cm-1": 65, "symmetry": "B1", "area_percent_of_strongest": null, "kinetic_energy_and_motion": "O 61%, Ba 35%"}, {"frequency_cm-1": 65, "symmetry": "B2", "area_percent_of_strongest": null, "kinetic_energy_and_motion": "Ba 96%"}, {"frequency_cm-1": 70, "symmetry": "A1", "area_percent_of_strongest": null, "kinetic_energy_and_motion": "Ba 72%"}, {"frequency_cm-1": 74, "symmetry": "B1", "area_percent_of_strongest": null, "kinetic_energy_and_motion": "Ba 77%"}, {"frequency_cm-1": 75, "symmetry": "B2", "area_percent_of_strongest": null, "kinetic_energy_and_motion": "Ba 73%, Nb 20%"}, {"frequency_cm-1": 79, "symmetry": "A1", "area_percent_of_strongest": null, "kinetic_energy_and_motion": "Ba 66%, O 31%"}, {"frequency_cm-1": 80, "symmetry": "A2", "area_percent_of_strongest": null, "kinetic_energy_and_motion": "Ba 57%, O 42%"}, {"frequency_cm-1": 85, "symmetry": "B1", "area_percent_of_strongest": null, "kinetic_energy_and_motion": "Ba 57%, O 35%"}, {"frequency_cm-1": 88, "symmetry": "A1", "area_percent_of_strongest": null, "kinetic_energy_and_motion": "Ba 87%"}, {"frequency_cm-1": 89, "symmetry": "A2", "area_percent_of_strongest": null, "kinetic_energy_and_motion": "Ba 73%, O 20%"}, {"frequency_cm-1": 90, "symmetry": "B2", "area_percent_of_strongest": null, "kinetic_energy_and_motion": "Ba 92%"}, {"frequency_cm-1": 92, "symmetry": "B2", "area_percent_of_strongest": null, "kinetic_energy_and_motion": "Ba 88%"}, {"frequency_cm-1": 94, "symmetry": "A1", "area_percent_of_strongest": null, "kinetic_energy_and_motion": "Ba 87%"}, {"frequency_cm-1": 99, "symmetry": "A1", "area_percent_of_strongest": null, "kinetic_energy_and_motion": "Ba 93%"}, {"frequency_cm-1": 105, "symmetry": "B1", "area_percent_of_strongest": null, "kinetic_energy_and_motion": "Ba 90%"}, {"frequency_cm-1": 107, "symmetry": "B2", "area_percent_of_strongest": null, "kinetic_energy_and_motion": "Ba 93%"}, {"frequency_cm-1": 108, "symmetry": "A2", "area_percent_of_strongest": null, "kinetic_energy_and_motion": "Ba 78%, O 20%"}, {"frequency_cm-1": 112, "symmetry": "A2", "area_percent_of_strongest": null, "kinetic_energy_and_motion": "O 52%, Ba 34%"}, {"frequency_cm-1": 113, "symmetry": "A1", "area_percent_of_strongest": null, "kinetic_energy_and_motion": "Ba 94%"}, {"frequency_cm-1": 113, "symmetry": "B2", "area_percent_of_strongest": null, "kinetic_energy_and_motion": "Ba 65%, O 23%"}, {"frequency_cm-1": 115, "symmetry": "B2", "area_percent_of_strongest": null, "kinetic_energy_and_motion": "Ba 61%, O 24%, Nb 15%"}, {"frequency_cm-1": 115, "symmetry": "B1", "area_percent_of_strongest": null, "kinetic_energy_and_motion": "O 49%, Ba 35%, Nb 15%"}, {"frequency_cm-1": 119, "symmetry": "B2", "area_percent_of_strongest": null, "kinetic_energy_and_motion": "Ba 76%, O 19%"}, {"frequency_cm-1": 120, "symmetry": "A1", "area_percent_of_strongest": null, "kinetic_energy_and_motion": "Ba 80%"}, {"frequency_cm-1": 123, "symmetry": "B2", "area_percent_of_strongest": null, "kinetic_energy_and_motion": "Ba 58%, O 27%, Nb 15%"}, {"frequency_cm-1": 125, "symmetry": "A1", "area_percent_of_strongest": null, "kinetic_energy_and_motion": "Ba 51%, O 27%, Nb 22%"}, {"frequency_cm-1": 125, "symmetry": "A1", "area_percent_of_strongest": null, "kinetic_energy_and_motion": "Ba 74%, O 17%"}, {"frequency_cm-1": 127, "symmetry": "B1", "area_percent_of_strongest": null, "kinetic_energy_and_motion": "O 62%, Ba 35%"}, {"frequency_cm-1": 127, "symmetry": "A2", "area_percent_of_strongest": null, "kinetic_energy_and_motion": "O 83%, Ba 16%"}, {"frequency_cm-1": 129, "symmetry": "B2", "area_percent_of_strongest": null, "kinetic_energy_and_motion": "Ba 90%"}, {"frequency_cm-1": 136, "symmetry": "B1", "area_percent_of_strongest": null, "kinetic_energy_and_motion": "O 62%, Ba 28%"}, {"frequency_cm-1": 139, "symmetry": "A2", "area_percent_of_strongest": null, "kinetic_energy_and_motion": "Ba 47%, O 45%"}, {"frequency_cm-1": 147, "symmetry": "B2", "area_percent_of_strongest": null, "kinetic_energy_and_motion": "Nb 67%, O 22%"}, {"frequency_cm-1": 164, "symmetry": "A1", "area_percent_of_strongest": null, "kinetic_energy_and_motion": "Ba 53%, O 31%, Nb 16%"}, {"frequency_cm-1": 165, "symmetry": "A2", "area_percent_of_strongest": null, "kinetic_energy_and_motion": "O 57%, Nb 35%"}, {"frequency_cm-1": 167, "symmetry": "B1", "area_percent_of_strongest": null, "kinetic_energy_and_motion": "O 70%, Nb 22%"}, {"frequency_cm-1": 173, "symmetry": "A2", "area_percent_of_strongest": null, "kinetic_energy_and_motion": "O 87%"}, {"frequency_cm-1": 178, "symmetry": "B1", "area_percent_of_strongest": null, "kinetic_energy_and_motion": "O 91%"}, {"frequency_cm-1": 185, "symmetry": "B2", "area_percent_of_strongest": null, "kinetic_energy_and_motion": "O 79%"}, {"frequency_cm-1": 189, "symmetry": "A1", "area_percent_of_strongest": null, "kinetic_energy_and_motion": "O 81%"}, {"frequency_cm-1": 192, "symmetry": "A2", "area_percent_of_strongest": null, "kinetic_energy_and_motion": "O 75%, Nb 23%"}, {"frequency_cm-1": 193, "symmetry": "B1", "area_percent_of_strongest": null, "kinetic_energy_and_motion": "O 60%, Nb 29%"}, {"frequency_cm-1": 198, "symmetry": "A1", "area_percent_of_strongest": null, "kinetic_energy_and_motion": "O 51%, Nb 41%"}, {"frequency_cm-1": 201, "symmetry": "B2", "area_percent_of_strongest": null, "kinetic_energy_and_motion": "O 49%, Nb 42%"}, {"frequency_cm-1": 238, "symmetry": "B2", "area_percent_of_strongest": null, "kinetic_energy_and_motion": "O 96%"}, {"frequency_cm-1": 240, "symmetry": "A1", "area_percent_of_strongest": null, "kinetic_energy_and_motion": "O 96%"}, {"frequency_cm-1": 282, "symmetry": "A1", "area_percent_of_strongest": null, "kinetic_energy_and_motion": "O 65%, Nb 31%"}, {"frequency_cm-1": 284, "symmetry": "B1", "area_percent_of_strongest": null, "kinetic_energy_and_motion": "O 97%"}, {"frequency_cm-1": 289, "symmetry": "A2", "area_percent_of_strongest": null, "kinetic_energy_and_motion": "O 98%"}, {"frequency_cm-1": 293, "symmetry": "B2", "area_percent_of_strongest": null, "kinetic_energy_and_motion": "O 48%, Nb 46%"}, {"frequency_cm-1": 294, "symmetry": "A1", "area_percent_of_strongest": null, "kinetic_energy_and_motion": "Nb 59%, O 39%"}, {"frequency_cm-1": 295, "symmetry": "A2", "area_percent_of_strongest": null, "kinetic_energy_and_motion": "O 90%"}, {"frequency_cm-1": 298, "symmetry": "B1", "area_percent_of_strongest": null, "kinetic_energy_and_motion": "O 91%"}, {"frequency_cm-1": 312, "symmetry": "B2", "area_percent_of_strongest": null, "kinetic_energy_and_motion": "O 93%"}, {"frequency_cm-1": 318, "symmetry": "A1", "area_percent_of_strongest": null, "kinetic_energy_and_motion": "O 87%"}, {"frequency_cm-1": 322, "symmetry": "A1", "area_percent_of_strongest": null, "kinetic_energy_and_motion": "O 94%"}, {"frequency_cm-1": 326, "symmetry": "B2", "area_percent_of_strongest": null, "kinetic_energy_and_motion": "O 92%"}, {"frequency_cm-1": 339, "symmetry": "A1", "area_percent_of_strongest": null, "kinetic_energy_and_motion": "O 89%"}, {"frequency_cm-1": 342, "symmetry": "B1", "area_percent_of_strongest": null, "kinetic_energy_and_motion": "O 66%, Nb 32%"}, {"frequency_cm-1": 342, "symmetry": "A2", "area_percent_of_strongest": null, "kinetic_energy_and_motion": "O 66%, Nb 32%"}, {"frequency_cm-1": 346, "symmetry": "B2", "area_percent_of_strongest": null, "kinetic_energy_and_motion": "O 75%, Nb 24%"}, {"frequency_cm-1": 354, "symmetry": "A1", "area_percent_of_strongest": null, "kinetic_energy_and_motion": "O 81%, Nb 18%"}, {"frequency_cm-1": 362, "symmetry": "B2", "area_percent_of_strongest": null, "kinetic_energy_and_motion": "O 70%, Nb 27%"}, {"frequency_cm-1": 379, "symmetry": "B2", "area_percent_of_strongest": null, "kinetic_energy_and_motion": "O 91%"}, {"frequency_cm-1": 387, "symmetry": "A1", "area_percent_of_strongest": null, "kinetic_energy_and_motion": "O 84%"}, {"frequency_cm-1": 410, "symmetry": "B1", "area_percent_of_strongest": null, "kinetic_energy_and_motion": "O 99%"}, {"frequency_cm-1": 410, "symmetry": "A2", "area_percent_of_strongest": null, "kinetic_energy_and_motion": "O 99%"}, {"frequency_cm-1": 413, "symmetry": "B2", "area_percent_of_strongest": null, "kinetic_energy_and_motion": "O 96%"}, {"frequency_cm-1": 419, "symmetry": "A1", "area_percent_of_strongest": null, "kinetic_energy_and_motion": "O 96%"}, {"frequency_cm-1": 420, "symmetry": "B2", "area_percent_of_strongest": null, "kinetic_energy_and_motion": "O 93%"}, {"frequency_cm-1": 449, "symmetry": "A1", "area_percent_of_strongest": null, "kinetic_energy_and_motion": "O 97%; stretches Nb–O"}, {"frequency_cm-1": 450, "symmetry": "B2", "area_percent_of_strongest": null, "kinetic_energy_and_motion": "O 97%; stretches Nb–O"}, {"frequency_cm-1": 451, "symmetry": "B1", "area_percent_of_strongest": null, "kinetic_energy_and_motion": "O 97%; stretches Nb–O"}, {"frequency_cm-1": 451, "symmetry": "A2", "area_percent_of_strongest": null, "kinetic_energy_and_motion": "O 97%; stretches Nb–O"}, {"frequency_cm-1": 530, "symmetry": "A1", "area_percent_of_strongest": null, "kinetic_energy_and_motion": "O 86%; stretches Nb–O"}, {"frequency_cm-1": 561, "symmetry": "B2", "area_percent_of_strongest": null, "kinetic_energy_and_motion": "O 91%; stretches Nb–O"}, {"frequency_cm-1": 564, "symmetry": "A1", "area_percent_of_strongest": null, "kinetic_energy_and_motion": "O 92%; stretches Nb–O"}, {"frequency_cm-1": 579, "symmetry": "B2", "area_percent_of_strongest": null, "kinetic_energy_and_motion": "O 90%; stretches Nb–O"}, {"frequency_cm-1": 581, "symmetry": "B1", "area_percent_of_strongest": null, "kinetic_energy_and_motion": "O 91%; stretches Nb–O"}, {"frequency_cm-1": 582, "symmetry": "A2", "area_percent_of_strongest": null, "kinetic_energy_and_motion": "O 90%; stretches Nb–O"}, {"frequency_cm-1": 588, "symmetry": "A1", "area_percent_of_strongest": null, "kinetic_energy_and_motion": "O 90%; stretches Nb–O"}, {"frequency_cm-1": 614, "symmetry": "A2", "area_percent_of_strongest": null, "kinetic_energy_and_motion": "O 86%; stretches Nb–O"}, {"frequency_cm-1": 615, "symmetry": "B1", "area_percent_of_strongest": null, "kinetic_energy_and_motion": "O 85%; stretches Nb–O"}, {"frequency_cm-1": 619, "symmetry": "B2", "area_percent_of_strongest": null, "kinetic_energy_and_motion": "O 85%; stretches Nb–O"}, {"frequency_cm-1": 632, "symmetry": "A1", "area_percent_of_strongest": null, "kinetic_energy_and_motion": "O 85%; stretches Nb–O"}, {"frequency_cm-1": 638, "symmetry": "B2", "area_percent_of_strongest": null, "kinetic_energy_and_motion": "O 86%; stretches Nb–O"}, {"frequency_cm-1": 745, "symmetry": "A1", "area_percent_of_strongest": null, "kinetic_energy_and_motion": "O 99%; stretches Nb–O"}, {"frequency_cm-1": 774, "symmetry": "B2", "area_percent_of_strongest": null, "kinetic_energy_and_motion": "O 95%; stretches Nb–O"}, {"frequency_cm-1": 788, "symmetry": "A1", "area_percent_of_strongest": null, "kinetic_energy_and_motion": "O 94%; stretches Nb–O"}, {"frequency_cm-1": 790, "symmetry": "B2", "area_percent_of_strongest": null, "kinetic_energy_and_motion": "O 94%; stretches Nb–O"}], "optical_modes_by_where_symmetry_allows_them": {"Raman": "20A2", "Raman and infrared": "30A1 + 19B1 + 30B2"}, "mean_electronic_permittivity": 4.06}, "ground_state": {"method": "r²SCAN", "program": "dft", "energy_above_hull_meV_per_atom": 17, "magnetic_order": "none"}, "notes_on_the_results": {"notes": ["Its lines under 50 cm⁻¹ aren't counted among the strongest, in the shares or in the efficiencies. They lie close to the laser's own line, and their areas go nearly as the inverse square of an unsure frequency. As calculated, and in percent of the strongest line above 50 cm⁻¹, those areas are 3 at 39, under 1 at 39 and 3 at 45 cm⁻¹.", "By the unsettled areas, the line of largest area above 50 cm⁻¹, at 788 cm⁻¹ and of symmetry A1, has an efficiency of 137 × 10⁻⁹ per cm and steradian, and 15% of the area of all the transverse lines above 50 cm⁻¹. Together, they have 927 × 10⁻⁹ per cm and steradian.", "No strongest line or area counts as a value, since the structure is unstable as calculated.", "In the vibration at 788 cm⁻¹, with the largest move of an atom taken as 0.1 Å, the first-order changes of length include +0.01 to +0.11 Å for Nb–O (1.88 to 2.17 Å long, and changing most at 1.88) and −0.10 to 0.00 Å for Ba–O (2.48 to 2.94 Å long, and changing most at 2.74).", "For the three strongest lines above 50 cm⁻¹ by the unsettled areas, the sites with at least 15% of the kinetic energy are: O7 (31%), O6 (27%) and O3 (23%) in the A1 line at 788 cm⁻¹; O1 (78%) in the A1 line at 240 cm⁻¹; Ba2 (38%) and Ba1 (28%) in the B1 line at 74 cm⁻¹. An element's sites are numbered in the structure's order.", "An imaginary frequency means that in r²SCAN the crystal would distort along that vibration. Moving the atoms along the vibration at 77i cm⁻¹ would lower the space group to P2_1."]}, "run_times": {"this_property": ["r²SCAN DFPT Γ-point phonons, permittivity and Born charges with their ground state (34 atoms, 24 k-points, further k-points of its own for the field's response): 5.6 min on 16 vCPUs (Intel Xeon).", "r²SCAN DFPT Raman tensors and χ⁽²⁾ with their ground state (34 atoms, 9 k-points, 32-point k-mesh for the density and further k-points of its own for the field's response): 4.6 min on 16 vCPUs (Intel Xeon).", "Together these used 2.7 vCPU-hours."]}}